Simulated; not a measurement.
{"formula": "Sc3Pt2Au", "space_group": "P4/mmm", "property": "surface energy and work function", "of": {"face": "(1 0 0)", "termination": "half a plane of Pt2Au, with 3 Sc at 1.65 Å beneath it as cut"}, "method": {"name": "r²SCAN on a slab", "program": "dft", "known_error": "In our r²SCAN tests, work functions were 0.2 eV too low on average and up to 0.7 (37 faces of 16 crystals), and five elements' mean surface energies within 21% of measurement; compounds' are untested."}, "notes": ["The surface stress is rough: in our test on one face of a metal, it went from 0.8 to 1.9 N/m with the mesh and the thickness.", "The cut leaves half of one plane on each side, and a face that ends in a whole plane can have very different values.", "The cut breaks 24.1 Sc–Pt (2.84 to 2.85 Å), 15.0 Pt–Pt (3.27 to 3.30 Å), 12.0 Sc–Au (2.93 Å), 9.0 Sc–Sc (3.30 Å), 6.0 Au–Au (3.30 Å) and 6.0 Pt–Au (3.41 Å) bonds per nm², for the two new faces together.", "The slab is bare and stoichiometric. A learned potential (PET-OMat) chose its cut and starting positions, from which r²SCAN relaxed it. A reconstruction may have been missed, and no other thickness was tried.", "The values leave out spin–orbit coupling."], "values": {"surface_energy_J_per_m2": 1.56, "work_function_eV": 4.34, "tensile_surface_stress_averaged_over_directions_N_per_m": 1.3, "outer_atoms_move_out_from_slab_middle_A": {"Pt": -0.26, "Au": -0.16}}, "structure": {"cell": {"a": 3.296, "c": 10.082}, "sites": [["Sc", "1a", 0, 0, 0], ["Sc", "2g", 0, 0, 0.3236], ["Pt", "2h", 0.5, 0.5, 0.1621], ["Au", "1d", 0.5, 0.5, 0.5]], "relaxed_in": "r²SCAN", "starting_structure": "a calculated one from the Alexandria database", "slab": {"atoms": 60, "thickness_A": 16.5, "surface_cell": {"a": 6.59, "b": 10.61, "gamma": 71.9}}}, "ground_state": {"method": "r²SCAN", "program": "dft", "energy_above_hull_meV_per_atom": 7, "magnetic_order": "none"}, "notes_on_the_results": {"notes": ["Another cut of this face gives 1.74 J/m², as the mean of its two sides."]}, "run_times": {"this_property": ["The learned potential PET-OMat, first guess at the structure, which DFT may not use (6 atoms): 8 s on 4 vCPUs (AMD EPYC).", "The learned potential PET-OMat, screening and relaxations of candidate slabs, 3 runs (at most 112 atoms): from 17 s (1 face) to 2.2 min (14 faces) on 16 vCPUs (Intel Xeon), summing to 3.3 min.", "r²SCAN relaxation in a fixed cell, 5 runs (cell with vacuum): from 9 s (12 atoms, 121 k-points, 4 steps) to 2.5 min (60 atoms, 36 k-points, 7 steps) on 16 vCPUs, summing to 7.2 min.", "r²SCAN single point, 6 runs: from 13 s (12 atoms, 1,620 k-points) to 2.8 min (30 atoms, 102 k-points, cell with vacuum) on 16 vCPUs, summing to 8.8 min.", "r²SCAN single point, 4 runs: from 22 s (6 atoms, 2,023 k-points) to 80 s (12 atoms, 289 k-points, cell with vacuum) on 4 vCPUs (Intel Xeon), summing to 3.4 min.", "Together these used 5.4 vCPU-hours.", "These runs were for 5 cuts of its faces together."]}}